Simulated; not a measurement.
{"formula": "Mg30CdZnO32", "space_group": "P4/mmm", "property": "surface energy and band edges", "of": {"face": "(1 0 0)", "terminations": ["Mg8O8, with Mg8O8 at 2.10 Å and Mg8O8 at 4.20 Å beneath it as cut", "Mg6CdZnO8, with Mg8O8 at 2.13 Å beneath it as cut"]}, "method": {"name": "r²SCAN on a slab, with HSE06 for the band edges that are marked so", "program": "dft", "known_error": "In our tests on ten faces, ionisation energies were on average 0.4 eV off in HSE06 and 0.8 in r²SCAN, and up to 1.1 and 1.7 too low (MgO), and seven faces' affinities 0.3 and 0.4 eV off on average, and up to 0.9 and 1.2; the surface energy is untested."}, "notes": ["The band edges are the crystal's own, and leave out the face's states in the gap, which either side may hold.", "The cut breaks 19.6 Mg–O (2.11 to 2.14 Å), 1.4 Cd–O (2.23 Å) and 1.4 Zn–O (2.17 Å) bonds per nm², for the two new faces together.", "The slab's two sides differ, so its energy and stress are their means, and any pair of numbers is in the order of the terminations.", "The slab is bare and stoichiometric. A learned potential (PET-OMat) chose its cut and starting positions, from which r²SCAN relaxed it, with its middle held. A reconstruction may have been missed.", "The remaining notes are on the crystal's structure and ground state.", "The gap in r²SCAN is typically 20 to 30% too narrow, by our tests."], "structure": {"cell": {"a": 8.461, "c": 8.45}, "sites": [["Mg", "1a", 0, 0, 0], ["Mg", "1b", 0, 0, 0.5], ["Mg", "2e", 0, 0.5, 0.5], ["Mg", "2f", 0, 0.5, 0], ["Mg", "4j", 0.2477, 0.2477, 0], ["Mg", "4k", 0.2499, 0.2499, 0.5], ["Mg", "8s", 0.2498, 0, 0.2503], ["Mg", "8t", 0.2473, 0.5, 0.2526], ["Cd", "1c", 0.5, 0.5, 0], ["Zn", "1d", 0.5, 0.5, 0.5], ["O", "2g", 0, 0, 0.2503], ["O", "2h", 0.5, 0.5, 0.2629], ["O", "4i", 0, 0.5, 0.2514], ["O", "4l", 0.2481, 0, 0], ["O", "4m", 0.2491, 0, 0.5], ["O", "4n", 0.2368, 0.5, 0], ["O", "4o", 0.2441, 0.5, 0.5], ["O", "8r", 0.2505, 0.2505, 0.2498]], "relaxed_in": "r²SCAN", "starting_structure": "a calculated one from the Materials Project", "slab": {"atoms": 192, "thickness_A": 25.4, "surface_cell": {"a": 8.45, "b": 8.46, "gamma": 90.0}}}, "values": {"mean_surface_energy_J_per_m2": 0.99, "ionisation_energy_eV": [4.69, 4.64], "electron_affinity_eV": [0.39, 0.33], "ionisation_energy_hse06_eV": [5.46, 5.35], "electron_affinity_hse06_eV": [0.14, 0.04], "empty_surface_states_below_conduction_bottom_eV": 1.37, "mean_tensile_surface_stress_averaged_over_directions_N_per_m": 3.6, "outer_atoms_move_out_from_slab_middle_A": [{"O": {"least": -0.01, "greatest": 0.12}, "Mg": -0.03}, {"Mg": -0.06, "Cd": 0.27, "Zn": -0.03, "O": 0.0}]}, "ground_state": {"method": "r²SCAN", "program": "dft", "energy_above_hull_meV_per_atom": 17, "magnetic_order": "none"}, "run_times": {"this_property": ["The learned potential PET-OMat, first guess at the structure, which DFT may not use (64 atoms): 13 s on 4 vCPUs (AMD EPYC).", "The learned potential PET-OMat, screening and relaxations of candidate slabs, 3 runs: from 51 s (at most 128 atoms, 1 face) to 4.7 min (at most 200 atoms, 6 faces) on 16 vCPUs (AMD EPYC), summing to 8.1 min.", "r²SCAN single point, 8 runs (cell with vacuum): from 19 s (128 atoms, 4 k-points) to 70 s (192 atoms, 9 k-points) on 16 vCPUs (AMD EPYC), summing to 5.6 min.", "r²SCAN single point, 2 runs (64 atoms, 3×3×3 k-mesh): 21 s each on 4 vCPUs (AMD EPYC).", "r²SCAN relaxation in a fixed cell, 4 runs (4 k-points, cell with vacuum): from 26 s (128 atoms, 5 steps) to 56 s (192 atoms, 4 steps) on 16 vCPUs (AMD EPYC), summing to 2.7 min.", "r²SCAN single point with band energies, 3 runs: from 13 s (64 atoms, 3×3×3 k-mesh, bands at 1 k-point) to 2.6 min (192 atoms, 9 k-points, bands at 16 k-points, cell with vacuum) on 16 vCPUs (AMD EPYC), summing to 4.4 min.", "HSE06 single point, 3 runs: from 61 s (64 atoms, 3×3×3 k-mesh) to 2.6 min (128 atoms, 4 k-points, cell with vacuum) on 16 vCPUs, summing to 6.0 min.", "Together these used 7.2 vCPU-hours.", "These runs were for 2 cuts of its faces together."]}}